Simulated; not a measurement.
{"formula": "CoIrPt2", "space_group": "R3m", "property": "Bader charges", "method": {"name": "r²SCAN, with Bader's analysis of the density", "program": "our DFT code", "known_error": "In our tests on over 100 crystals, our DFT code's and VASP's mean charges of an element differed by 0.01 e in the median, and by about 0.3 e at most, in perchlorates, where our DFT code's match a calculation with all the electrons."}, "notes": ["Sites are numbered by element in the order of the structure's list, and are given only where an element's atoms differ by 0.05 e or more.", "A Bader charge is not an oxidation state: in a salt it's usually smaller, and in an alloy it also counts how the atoms share the space.", "Our own script averages the atoms' charges, and gives any maximum of the density on a bond between two like atoms of a non-metal or metalloid to those atoms.", "Electrons between the atoms, as in an electride, count as an atom's unless the density has a maximum there.", "The values leave out spin–orbit coupling.", "The remaining notes are on the crystal's structure and ground state.", "r²SCAN puts the magnetic metals Cr, Fe and Co too low in energy beside many of their compounds, so one that has been made can seem unstable, most of all where that element is among its competing phases.", "r²SCAN can give a metal moments that are too large, or that the real one lacks, and can choose the wrong order."], "values": {"mean_charges_e": {"Co": 0.51, "Ir": -0.19, "Pt": -0.16}, "charges_of_unlike_sites_e": {"Pt1": -0.07, "Pt2": -0.25}, "mean_basin_volumes_Å3": {"Co": 10.2, "Ir": 15.3, "Pt": 15.5}}, "structure": {"cell": {"a": 2.714, "c": 26.566}, "sites": [["Co", "3a", 0, 0, 0], ["Ir", "3a", 0, 0, 0.2574], ["Pt", "3a", 0, 0, 0.5027], ["Pt", "3a", 0, 0, 0.7455]], "relaxed_in": "r²SCAN", "starting_structure": "a calculated one from the Alexandria database"}, "ground_state": {"method": "r²SCAN", "program": "our DFT code", "energy_above_hull_meV_per_atom": 111, "magnetic_order": "antiferromagnetic"}, "run_times": {"this_property": ["Our DFT code, r²SCAN single point with Bader charges (8 atoms, 1,728 k-points, spin-polarised): 82 s on 16 vCPUs (AMD EPYC)."]}}